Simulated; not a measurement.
{"series": "P adatoms on faces of Ni", "what_changes": "the face", "about": "These values are gathered from the members' own records, and the series may have further members that aren't given here. A pair of members is compared in the methods that have both. The methods disagree on it if two put it in opposite orders, each by more than any stated margin, and it's otherwise too close to tell if one is within that margin. Signs are counted likewise. A percentage is null where the mean size is within the margin. Agreement between methods doesn't show that they're right.", "quantities": [{"quantity": "barrier for hopping, in the easiest direction, in eV", "methods_and_checks": ["Plane-wave PAW in the DFT code. Sites and paths were searched on a learned potential that was corrected to each member's first method, and were converged in every semilocal one, while any hybrid's values are single points. A barrier for hopping is the highest saddle on the lowest route that was found from the adatom's lowest site to a copy of it, less that site's energy. On flat faces, mostly of metals, r²SCAN+rVV10's barriers have a median error of 26% against 87 measurements, which misses our mark of 20%."], "members": [{"member": "Ni(100)", "RPBE": 1.245, "r²SCAN+rVV10": 1.304}, {"member": "Ni(111)", "RPBE": 0.157, "r²SCAN+rVV10": 0.194}], "agreement": {"margin": 0.02, "r²SCAN+rVV10 against RPBE": {"on_each_member's_sign": {"agree": 2, "disagree": 0}, "on_each_pair's_order": {"agree": 1, "disagree": 0}, "mean_difference": 0.048, "mean_absolute_difference_as_percent_of_the_mean_size": 6.8, "mean_absolute_difference_in_changes_between_members_as_percent_of_their_mean_size": 2.0}}}, {"quantity": "adsorption energy, in eV", "methods_and_checks": ["Plane-wave PAW in the DFT code. Sites and paths were searched on a learned potential that was corrected to each member's first method, and were converged in every semilocal one, while any hybrid's values are single points. An adsorption energy is from the clean slab and the free atom, and is negative where the atom binds. Against 26 measured adsorption energies of metal atoms, nearly all on metals, r²SCAN+rVV10's median error is 26% (0.53 eV; always guessing the measured median gives 15%), and it binds too strongly in 21. That misses our mark of 10%."], "members": [{"member": "Ni(100)", "RPBE": -5.282, "r²SCAN+rVV10": -5.933}, {"member": "Ni(111)", "RPBE": -4.489, "r²SCAN+rVV10": -5.101}], "agreement": {"margin": 0.02, "r²SCAN+rVV10 against RPBE": {"on_each_member's_sign": {"agree": 2, "disagree": 0}, "on_each_pair's_order": {"agree": 1, "disagree": 0}, "mean_difference": -0.631, "mean_absolute_difference_as_percent_of_the_mean_size": 12.9, "mean_absolute_difference_in_changes_between_members_as_percent_of_their_mean_size": 4.9}}}]}